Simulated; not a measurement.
{"material": "amorphous SiO₂/largely crystalline HfO₂ with an oxide layer of 50% Sm and 50% Ti", "family": "dipole layers between amorphous silica and largely crystalline hafnia", "design": {"dopant": "Ti", "codopant": "Sm", "share": 50}, "added_cations_1e14_per_cm2": {"Sm": 3.63, "Ti": 3.63}, "method": "Learned potentials made this structure. NEP89 quenched the two films, and PET-MAD relaxed them, and then, with every mass set to 25 u, melted the middle of the stack at 5000 K, held it at 3200 K for 4.5 ps, cooled it to 1400 K in 9 ps and then to 100 K, and relaxed it. r²SCAN in our DFT code at 500 eV (PAW, Γ point, dipole correction) then relaxed it for up to 12 steps, towards 0.12 eV/Å. Atoms tagged 0 stayed where the potentials put them, and those tagged 2 moved as one body. The undoped stacks' and crystalline oxides' values were calculated beforehand in our DFT code, with the same PAW files. A threshold shift is the vacuum step of a blank, which is the same stack with a layer of HfO₂, less this stack's. The learned potential is poor for open 4f shells, so it melted Y in place of Sm, and only the DFT relaxation tells the two apart. There Sm is trivalent, with its 4f electrons held in the core, so their levels are left out of the gap.", "check_against_measurements": "This method missed its check: for six elements, differences between mean shifts were 0.32 V off, where 0.25 was allowed and predicting no change gives 0.44. That supports a large change's direction, and not its size. The other quantities are unchecked. No measured shift was compared for Sm. Measured with Ti alone, in other stacks: about +0.25 V for 1 nm of its oxide (Maeng et al., Applied Physics Letters 96, 082905, 2010).", "limits": "There is no silicon channel, gate metal or fixed charge, and the layer was put at the interface by hand. The potentials have no explicit long-range electrostatics. PET-MAD's energies favour large dipoles more than r²SCAN's do, so it probably exaggerates differences between layers. The slab's free faces can set its gap. The melt's height is fixed by an assumed volume for each oxide, which the added thickness mostly repeats.", "note": "This is one small glass. Its step scatters from glass to glass by 0.6 to 1.2 V, depending on the layer, so only the mean of many is a prediction. A state's shares are as our DFT code divides it among the atoms, and another division would give other shares.", "caution": "Some of these results are doubtful; see the notes after them.", "zero_of_the_shifts": "The blank only adds HfO₂ to HfO₂, which should shift nothing, yet its vacuum step lies 0.26 ± 0.05 V from that of the stack with no layer, for an unknown cause. So the zero of these shifts is unsure by about that much, and those from the blank were mostly more negative than the measured ones. This layer's mean shift is negative from the blank and positive from the stack with no layer, so the calculation doesn't show which way it moves a threshold.", "threshold_shift_of_all_cells_V": {"mean": -0.202, "standard_error": 0.065, "cells": 126, "mean_from_the_stack_with_no_layer": 0.062}, "r2SCAN": {"vacuum_step_hafnia_less_silica_eV": -0.54, "slab_gap_eV": 3.067, "highest_filled_state_shares": {"O": 0.95, "Si": 0.0, "Hf": 0.04, "Sm": 0.0, "Ti": 0.01}, "lowest_empty_state_shares": {"O": 0.2, "Si": 0.02, "Hf": 0.0, "Sm": 0.01, "Ti": 0.77}, "threshold_shift_V": -0.228, "largest_force_left_eV_per_angstrom": 0.084, "dopants": {"Sm": {"effective_coordination_number": 4.97, "oxygen_bond_angstrom": 2.337, "share_of_its_oxygens_on_Si": 0.44, "share_of_its_oxygens_on_Hf": 0.38}, "Ti": {"effective_coordination_number": 4.83, "oxygen_bond_angstrom": 1.913, "share_of_its_oxygens_on_Si": 0.3, "share_of_its_oxygens_on_Hf": 0.6}}, "Si_O_Si_bridges": 42, "oxygens_on_one_Si": 12, "O_O_bonds": 0}, "structure_from_the_learned_potentials": {"cell_angstrom": [10.5, 10.5, 29.0], "elements": "O Si Si O O Si Si O O Si O O O O O O Si Si O O O O O Si O O O O O Si O O Si Si Si O O O O O Si O Si O O Si O Si O O O O O O Si Si Si O Si O Si O O O O O Si Si Si O O O O O Hf O O O O O Hf O Hf O Hf O O O O Hf O O O O O Hf O Hf Hf O Hf O O Hf Hf O O O O Hf O O Hf O O Hf Hf O Hf Hf O Hf Hf O O O Hf O O O O Hf O Hf O O Hf Hf O O O O O O Sm O O O Ti O Ti O O O Ti O O O Sm O Sm Sm O Ti O O", "tags": "1000100101101101111100110000111110100111001011001001100111001011001001112222122121212212112222211222212112121122122112121111112121122112221111111111111111111111111111", "positions_angstrom": [[1.068, 2.066, 10.347], [0.858, 0.258, 6.449], [0.683, 7.931, 6.101], [0.767, 7.976, 7.731], [5.118, 2.614, 11.884], [5.648, 7.048, 6.356], [1.409, 3.101, 6.514], [8.282, 6.727, 13.38], [6.904, 7.275, 5.303], [3.456, 1.573, 15.468], [1.784, 8.422, 11.904], [8.52, 2.298, 7.976], [2.273, 0.473, 15.645], [5.589, 0.231, 11.446], [2.857, 6.079, 7.821], [3.169, 6.244, 15.095], [4.66, 5.682, 15.129], [5.048, 1.615, 10.622], [9.341, 7.165, 10.967], [2.394, 8.875, 9.478], [10.346, 3.455, 6.256], [1.143, 9.414, 5.567], [0.946, 0.325, 12.331], [0.481, 9.388, 11.732], [4.306, 6.373, 5.7], [8.108, 4.556, 6.755], [7.948, 8.412, 7.388], [8.141, 2.042, 5.503], [7.483, 10.082, 14.605], [7.496, 2.502, 9.222], [4.478, 8.47, 11.163], [0.661, 5.804, 9.453], [8.539, 7.793, 12.246], [8.178, 8.204, 5.767], [5.907, 9.191, 10.937], [1.36, 10.481, 7.972], [1.685, 6.778, 5.573], [3.609, 1.688, 9.847], [6.358, 9.298, 9.39], [5.938, 6.709, 15.011], [8.206, 0.493, 6.057], [6.148, 6.028, 7.504], [8.92, 3.241, 11.735], [6.993, 0.261, 7.152], [4.421, 1.377, 14.089], [2.941, 8.113, 10.776], [1.627, 2.932, 8.101], [8.802, 3.104, 6.58], [10.488, 9.454, 10.141], [5.395, 8.51, 7.085], [6.852, 3.969, 9.006], [8.366, 2.249, 10.565], [2.989, 6.545, 10.458], [9.749, 0.4, 6.571], [2.838, 5.842, 6.227], [2.327, 2.67, 9.531], [9.65, 5.866, 10.065], [2.577, 5.228, 18.035], [6.639, 9.308, 7.82], [1.596, 1.596, 5.881], [1.033, 1.908, 11.955], [2.412, 4.269, 5.941], [7.149, 8.568, 11.767], [6.146, 1.64, 9.424], [9.667, 7.594, 5.578], [8.064, 9.692, 5.062], [2.294, 5.644, 9.324], [0.899, 9.18, 8.822], [7.376, 5.182, 8.072], [8.543, 5.948, 8.885], [10.154, 2.53, 12.517], [2.795, 4.188, 9.845], [4.618, 6.587, 22.127], [4.288, 8.337, 23.938], [3.139, 10.087, 23.512], [7.096, 4.837, 23.891], [1.124, 4.822, 20.285], [9.541, 8.34, 23.935], [7.139, 10.091, 21.932], [3.976, 3.242, 19.038], [0.475, 1.337, 22.405], [0.216, 5.265, 16.148], [5.732, 4.836, 22.413], [0.446, 6.635, 18.3], [3.142, 3.087, 23.509], [1.844, 4.843, 23.888], [7.763, 3.39, 12.82], [7.145, 6.581, 21.93], [6.846, 2.604, 15.143], [7.186, 10.098, 19.868], [4.615, 3.087, 22.118], [4.614, 10.09, 22.127], [9.866, 6.591, 22.122], [1.843, 1.337, 23.878], [9.54, 4.843, 23.938], [1.968, 10.101, 19.811], [3.24, 8.577, 20.298], [8.395, 6.588, 23.515], [5.73, 1.34, 22.416], [9.538, 1.333, 23.933], [8.393, 3.088, 23.52], [4.353, 9.041, 15.871], [1.89, 3.091, 21.925], [2.078, 3.032, 19.754], [4.589, 5.017, 18.369], [7.145, 3.088, 21.933], [3.373, 10.094, 18.234], [9.866, 3.091, 22.129], [0.672, 1.357, 20.261], [1.764, 6.394, 16.489], [9.86, 10.088, 22.117], [7.099, 8.337, 23.883], [9.558, 5.09, 17.751], [1.89, 10.084, 21.924], [1.894, 6.587, 21.925], [7.516, 3.184, 19.804], [7.231, 6.633, 19.659], [4.284, 1.342, 23.937], [10.144, 1.435, 18.343], [3.142, 6.586, 23.513], [6.015, 1.342, 20.3], [4.684, 1.293, 18.644], [2.01, 6.634, 19.746], [8.502, 1.09, 19.574], [1.133, 2.672, 18.076], [0.693, 8.336, 20.198], [0.481, 4.842, 22.41], [4.011, 6.435, 19.682], [1.846, 8.339, 23.882], [2.336, 2.701, 12.447], [8.439, 8.465, 19.803], [8.393, 10.087, 23.514], [7.096, 1.342, 23.892], [9.841, 8.312, 18.396], [5.937, 8.33, 20.332], [4.286, 4.833, 23.932], [0.479, 8.341, 22.407], [5.728, 8.339, 22.413], [4.419, 1.598, 16.722], [5.922, 9.938, 18.298], [6.055, 4.784, 20.024], [9.15, 1.355, 16.473], [9.008, 3.177, 18.299], [2.869, 7.753, 17.813], [9.562, 10.016, 15.274], [8.52, 5.0, 19.812], [3.185, 1.224, 20.06], [5.818, 7.04, 18.112], [4.442, 8.275, 18.952], [9.684, 8.976, 12.681], [7.739, 2.706, 16.657], [6.502, 2.674, 18.093], [4.99, 4.816, 16.454], [8.17, 4.478, 16.3], [2.759, 9.33, 16.521], [8.423, 6.717, 17.943], [4.933, 4.647, 13.837], [1.165, 8.352, 15.973], [6.562, 1.255, 13.525], [2.957, 3.056, 14.986], [6.468, 8.554, 16.197], [7.325, 4.984, 14.308], [9.444, 4.582, 11.013], [3.854, 3.108, 13.383], [8.698, 9.038, 16.875], [0.498, 10.067, 18.211]]}, "structure_after_r2SCAN": {"cell_angstrom": [10.5, 10.5, 29.0], "elements": "O Si Si O O Si Si O O Si O O O O O O Si Si O O O O O Si O O O O O Si O O Si Si Si O O O O O Si O Si O O Si O Si O O O O O O Si Si Si O Si O Si O O O O O Si Si Si O O O O O Hf O O O O O Hf O Hf O Hf O O O O Hf O O O O O Hf O Hf Hf O Hf O O Hf Hf O O O O Hf O O Hf O O Hf Hf O Hf Hf O Hf Hf O O O Hf O O O O Hf O Hf O O Hf Hf O O O O O O Sm O O O Ti O Ti O O O Ti O O O Sm O Sm Sm O Ti O O", "tags": "1000100101101101111100110000111110100111001011001001100111001011001001112222122121212212112222211222212112121122122112121111112121122112221111111111111111111111111111", "positions_angstrom": [[0.953, 2.103, 10.305], [0.858, 0.258, 6.449], [0.683, 7.931, 6.101], [0.767, 7.976, 7.731], [4.999, 2.708, 11.79], [5.648, 7.048, 6.356], [1.409, 3.101, 6.514], [8.27, 6.892, 13.394], [6.904, 7.275, 5.303], [3.231, 1.891, 15.41], [1.79, 8.469, 11.902], [8.52, 2.298, 7.976], [2.049, 0.787, 15.572], [5.498, 0.28, 11.397], [2.857, 6.079, 7.821], [2.956, 6.541, 14.976], [4.444, 5.973, 14.989], [4.965, 1.655, 10.575], [9.314, 7.183, 10.964], [2.394, 8.871, 9.47], [10.346, 3.455, 6.256], [1.143, 9.414, 5.567], [0.958, 0.385, 12.3], [0.496, 9.442, 11.716], [4.306, 6.373, 5.7], [8.108, 4.556, 6.755], [7.948, 8.412, 7.388], [8.141, 2.042, 5.503], [7.495, 10.292, 14.531], [7.453, 2.488, 9.203], [4.482, 8.476, 11.151], [0.644, 5.833, 9.451], [8.54, 7.898, 12.219], [8.178, 8.204, 5.767], [5.882, 9.249, 10.925], [1.36, 10.481, 7.972], [1.685, 6.778, 5.573], [3.518, 1.67, 9.816], [6.344, 9.327, 9.379], [5.715, 6.998, 14.839], [8.206, 0.493, 6.057], [6.148, 6.028, 7.504], [8.835, 3.272, 11.708], [6.993, 0.261, 7.152], [4.257, 1.649, 14.083], [2.94, 8.126, 10.781], [1.627, 2.932, 8.101], [8.802, 3.104, 6.58], [10.492, 9.48, 10.13], [5.395, 8.51, 7.085], [6.852, 3.969, 9.006], [8.275, 2.235, 10.574], [2.971, 6.558, 10.464], [9.749, 0.4, 6.571], [2.838, 5.842, 6.227], [2.263, 2.686, 9.548], [9.631, 5.889, 10.059], [2.428, 5.591, 17.929], [6.639, 9.308, 7.82], [1.596, 1.596, 5.881], [0.934, 1.963, 11.914], [2.412, 4.269, 5.941], [7.152, 8.666, 11.732], [6.068, 1.672, 9.372], [9.667, 7.594, 5.578], [8.064, 9.692, 5.062], [2.276, 5.659, 9.327], [0.899, 9.18, 8.822], [7.376, 5.182, 8.072], [8.529, 5.97, 8.874], [10.032, 2.51, 12.51], [2.754, 4.198, 9.85], [4.471, 6.964, 22.072], [4.141, 8.713, 23.883], [2.992, 10.463, 23.457], [6.95, 5.214, 23.836], [0.97, 5.19, 20.214], [9.394, 8.716, 23.88], [6.992, 10.467, 21.877], [3.836, 3.617, 19.001], [0.329, 1.714, 22.35], [0.03, 5.601, 16.105], [5.585, 5.213, 22.358], [0.289, 6.997, 18.235], [2.995, 3.463, 23.454], [1.698, 5.219, 23.833], [7.666, 3.514, 12.755], [6.998, 6.958, 21.875], [6.704, 2.876, 15.146], [7.032, 10.476, 19.815], [4.468, 3.464, 22.064], [4.467, 10.466, 22.072], [9.72, 6.967, 22.067], [1.696, 1.714, 23.823], [9.393, 5.219, 23.883], [1.827, 10.469, 19.761], [3.07, 8.913, 20.238], [8.248, 6.964, 23.46], [5.584, 1.716, 22.361], [9.391, 1.709, 23.878], [8.247, 3.465, 23.465], [4.213, 9.41, 15.801], [1.743, 3.468, 21.87], [1.945, 3.401, 19.704], [4.422, 5.379, 18.267], [6.999, 3.464, 21.878], [3.234, 10.43, 18.181], [9.719, 3.468, 22.074], [0.536, 1.73, 20.212], [1.581, 6.729, 16.409], [9.713, 10.464, 22.062], [6.952, 8.713, 23.828], [9.392, 5.446, 17.723], [1.743, 10.461, 21.87], [1.748, 6.963, 21.87], [7.347, 3.548, 19.764], [7.063, 6.984, 19.617], [4.138, 1.718, 23.882], [10.01, 1.802, 18.327], [2.995, 6.963, 23.458], [5.86, 1.713, 20.248], [4.533, 1.651, 18.584], [1.842, 6.994, 19.694], [8.36, 1.437, 19.542], [0.999, 3.039, 18.033], [0.539, 8.703, 20.148], [0.334, 5.218, 22.356], [3.832, 6.768, 19.623], [1.7, 8.716, 23.827], [2.201, 2.83, 12.342], [8.261, 8.826, 19.772], [8.247, 10.463, 23.459], [6.949, 1.718, 23.838], [9.685, 8.667, 18.4], [5.761, 8.696, 20.263], [4.14, 5.209, 23.877], [0.333, 8.717, 22.352], [5.581, 8.715, 22.358], [4.147, 2.004, 16.691], [5.795, 10.329, 18.226], [5.898, 5.151, 19.94], [9.046, 1.71, 16.458], [8.872, 3.531, 18.306], [2.703, 8.101, 17.73], [9.689, 10.318, 15.244], [8.361, 5.379, 19.777], [3.045, 1.581, 19.994], [5.632, 7.359, 18.06], [4.286, 8.61, 18.909], [9.687, 9.058, 12.628], [7.622, 3.003, 16.652], [6.352, 2.99, 18.049], [4.808, 5.145, 16.332], [7.996, 4.785, 16.317], [2.63, 9.653, 16.478], [8.246, 7.084, 17.892], [4.708, 4.894, 13.715], [1.014, 8.7, 15.873], [6.488, 1.46, 13.487], [2.74, 3.343, 14.839], [6.41, 8.833, 16.117], [7.144, 5.186, 14.276], [9.422, 4.572, 10.963], [3.704, 3.322, 13.28], [8.631, 9.402, 16.858], [0.361, 10.423, 18.169]]}, "notes_on_the_results": {"known_limit": "Where our DFT code holds a lanthanide's 4f shell in the core, it uses pslibrary's PAW files with an added f projector. That projector was set by agreement with VASP, so a repeat in VASP isn't wholly independent. "}, "run_times": ["melt and quench of 2 cells with the learned potential PET-MAD, 64 runs (166 atoms): 2,433 to 7,972 s each on 4 vCPUs (AMD EPYC, Intel Xeon).", "r²SCAN relaxation in our DFT code, 128 runs (166 atoms): 126 to 1,040 s each on 16 vCPUs (AMD EPYC, Intel Xeon).", "HSE06 single point in our DFT code, 4 runs (166 atoms): 474 to 921 s each on 16 vCPUs (AMD EPYC)."]}